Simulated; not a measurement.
{"formula": "BiGeF5", "space_group": "P1", "property": "refractive index and optical absorption", "method": {"name": "r²SCAN with spin–orbit coupling, by independent particles, with the shift that would give HSE06's gap without the coupling, and without excitons, local fields or phonons", "program": "dft", "known_error": "In our tests it missed 15 measured gaps of compounds of Tl, Pb or Bi by 0.4 eV on average, mostly too low, and eight refractive indices were 4% too high."}, "notes": ["Each transition is smeared by 0.1 eV, which limits how well an onset is placed.", "The remaining notes are on the crystal's structure and ground state.", "Without spin–orbit coupling, the gap in r²SCAN of a compound of Pb, Bi or Po can be far wider than the real one, as it is in PbTe and Bi₂Te₃.", "With spin–orbit coupling a gap in r²SCAN is usually too narrow, so it needn't be nearer the real one than the gap without."], "caution": "The crystal's structure or ground state is in some doubt; see the notes after the results.", "structure": {"cell": {"a": 4.938, "b": 6.8, "c": 7.163, "alpha": 97.31, "beta": 107.9, "gamma": 93.8}, "sites": [["Bi", "1a", 0, 0, 0], ["Bi", "1a", 0.4874, 0.4942, 0.0231], ["Ge", "1a", 0.1819, 0.736, 0.4634], ["Ge", "1a", 0.7424, 0.2378, 0.561], ["F", "1a", 0.0941, 0.2777, 0.7887], ["F", "1a", 0.1046, 0.9684, 0.3376], ["F", "1a", 0.0682, 0.8384, 0.6738], ["F", "1a", 0.1177, 0.6597, 0.0518], ["F", "1a", 0.3078, 0.3032, 0.1862], ["F", "1a", 0.5937, 0.4268, 0.6988], ["F", "1a", 0.6308, 0.0429, 0.6954], ["F", "1a", 0.6102, 0.8367, 0.9966], ["F", "1a", 0.7506, 0.2293, 0.0717], ["F", "1a", 0.7841, 0.6256, 0.3326]], "relaxed_in": "r²SCAN", "starting_structure": "a calculated one from the Alexandria database"}, "values": {"refractive_index_at_long_wavelengths": 1.75, "electronic_permittivity": 3.05, "refractive_index_at_589_nm": 1.79, "refractive_index_at_589_nm_by_polarisation": {"at 20° from a": 1.77, "at 38° from c": 1.78, "at 20° from b": 1.8}, "birefringence_at_long_wavelengths": 0.029, "birefringence_at_589_nm": 0.032, "abbe_number": 26, "onset_of_direct_absorption_at_1_per_μm_eV": 4.42, "onset_above_band_gap_eV": 0.17, "onset_of_direct_absorption_at_10_per_μm_eV": 4.57, "direct_absorption_at_589_nm_per_μm": 0, "efficiency_of_an_ideal_solar_cell_0.5_μm_thick_by_direct_absorption_percent": 0.0}, "ground_state": {"method": "r²SCAN", "program": "dft", "energy_above_hull_meV_per_atom": 47, "magnetic_order": "none"}, "notes_on_the_results": {"notes": ["Every transition is moved up by 0.77 eV, which without the coupling would make the least direct gap 5.37 eV, as in HSE06. The coupling narrows r²SCAN's least direct gap by 0.95 eV, to 3.65 eV, which the shift makes 4.42 eV. It narrows r²SCAN's band gap by 1.02 eV, and the same change turns the 5.27 eV in HSE06 into 4.26 eV.", "All polarisations reach 1 per μm together, at 4.42 eV.", "Up to 11 eV, the mean ε₂, smoothed by 0.1 eV, has peaks of 2.5 at 6.4 eV, 3.6 at 7.9 eV and 3.1 at 9.9 eV.", "Without the coupling, by the same functional and shift, absorption would reach 1 per μm at 5.40 eV, which is 0.13 eV above its band gap of 5.27 eV; the spread between polarisations would be 0.08 eV; the index at 589 nm would be 1.75; the Abbe number would be 32.5; a film's efficiency would be 0.0%.", "The remaining notes are on the crystal's structure and ground state.", "The crystal's relaxation moved far from the starting structure."]}, "run_times": {"this_property": ["r²SCAN single point (14 atoms, 45 k-points): 11 s on 4 vCPUs (AMD EPYC).", "r²SCAN single point (14 atoms, 200 k-points): 14 s on 16 vCPUs (AMD EPYC).", "HSE06 single point with band energies (14 atoms, 24 k-points, bands at 5 k-points): 28 s on 16 vCPUs (AMD EPYC).", "r²SCAN+SOC single point with band energies (14 atoms, 45 k-points, with a search for the band edges over many further k-points): 25 s on 16 vCPUs (AMD EPYC).", "r²SCAN+SOC single point with independent-particle optics (14 atoms, 96 k-points, 768-point k-mesh for the optics, 94 empty bands): 42 min on 16 vCPUs (AMD EPYC).", "r²SCAN single point with independent-particle optics (14 atoms, 96 k-points, 768-point k-mesh for the optics, 47 empty bands): 3.3 min on 16 vCPUs (AMD EPYC).", "r²SCAN single point with independent-particle optics (14 atoms, 80 k-points, 47 empty bands, k·p interpolation between the k-points): 20 min on 4 vCPUs (AMD EPYC).", "Together these used 14 vCPU-hours."]}}